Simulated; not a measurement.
{"material": "amorphous SiO₂/largely crystalline HfO₂ with an oxide layer of 75% Ra and 25% Ta", "family": "dipole layers between amorphous silica and largely crystalline hafnia", "design": {"dopant": "Ra", "codopant": "Ta", "share": 25}, "added_cations_1e14_per_cm2": {"Ra": 5.44, "Ta": 1.81}, "method": "Learned potentials made this structure. NEP89 quenched the two films, and PET-MAD relaxed them, and then, with every mass set to 25 u, melted the middle of the stack at 5000 K, held it at 3200 K for 4.5 ps, cooled it to 1400 K in 9 ps and then to 100 K, and relaxed it. r²SCAN at 500 eV (PAW, Γ point, dipole correction) then relaxed it for up to 12 steps, towards 0.12 eV/Å. Atoms tagged 0 stayed where the potentials put them, and those tagged 2 moved as one body. The undoped stacks' and crystalline oxides' values were calculated beforehand in the DFT code, with the same PAW files. A threshold shift is the vacuum step of a blank, which is the same stack with a layer of HfO₂, less this stack's.", "check_against_measurements": "This method missed its check: for six elements, differences between mean shifts were 0.32 V off, where 0.25 was allowed and predicting no change gives 0.44. That supports a large change's direction, and not its size. The other quantities are unchecked. No measured shift was compared for Ra.", "limits": "There is no silicon channel, gate metal or fixed charge, and the layer was put at the interface by hand. The potentials have no explicit long-range electrostatics. PET-MAD's energies favour large dipoles more than r²SCAN's do, so it probably exaggerates differences between layers. The slab's free faces can set its gap. The melt's height is fixed by an assumed volume for each oxide, which the added thickness mostly repeats.", "note": "This is one small glass. Its step scatters from glass to glass by 0.6 to 1.2 V, depending on the layer, so only the mean of many is a prediction. A state's shares are as the DFT code divides it among the atoms, and another division would give other shares.", "zero_of_the_shifts": "The blank only adds HfO₂ to HfO₂, which should shift nothing, yet its vacuum step lies 0.26 ± 0.05 V from that of the stack with no layer, for an unknown cause. So the zero of these shifts is unsure by about that much, and those from the blank were mostly more negative than the measured ones.", "threshold_shift_of_all_cells_V": {"mean": -0.951, "standard_error": 0.089, "cells": 128, "mean_from_the_stack_with_no_layer": -0.686}, "r2SCAN": {"vacuum_step_hafnia_less_silica_eV": 0.682, "slab_gap_eV": 3.344, "highest_filled_state_shares": {"O": 0.95, "Si": 0.0, "Hf": 0.05, "Ta": 0.0, "Ra": 0.0}, "lowest_empty_state_shares": {"O": 0.66, "Si": 0.33, "Hf": 0.0, "Ta": 0.0, "Ra": 0.01}, "threshold_shift_V": -2.29, "largest_force_left_eV_per_angstrom": 0.105, "dopants": {"Ra": {"effective_coordination_number": 6.53, "oxygen_bond_angstrom": 2.842, "share_of_its_oxygens_on_Si": 0.4, "share_of_its_oxygens_on_Hf": 0.5}, "Ta": {"effective_coordination_number": 4.45, "oxygen_bond_angstrom": 1.917, "share_of_its_oxygens_on_Si": 0.2, "share_of_its_oxygens_on_Hf": 0.5}}, "Si_O_Si_bridges": 44, "oxygens_on_one_Si": 7, "O_O_bonds": 0}, "structure_from_the_learned_potentials": {"cell_angstrom": [10.5, 10.5, 30.0], "elements": "O O O Si O Si O Si O O O Si Si O Si O Si O O Si O O O Si Si O O O Si Si O Si O Si O Si O Si O Si O O Si O Si O O O O Si O O O O O O O O O O Si O Si O Si O O O O O Si O Hf Hf O Hf O O O O O O Hf O Hf Hf O Hf O Hf O O O O O Hf Hf Hf O O Hf O Hf O O O O Hf Hf O O O Hf O O O Hf O O Hf O O O Hf O O O O O O Hf O Hf O O O Hf O O Hf O O Hf O Ta O Ra Ra O O Ra Ra Ta O O O O O O Ra Ra O O", "tags": "1110100110100011111010010000001110010101011001001011010100111100100011102221121221221211112211121112121211212121221211222122212121112122121212211111111111111111111", "positions_angstrom": [[2.237, 5.749, 9.916], [4.637, 0.582, 9.955], [2.668, 9.56, 9.728], [3.048, 6.274, 8.52], [5.424, 8.749, 10.211], [3.704, 4.766, 6.055], [3.866, 1.414, 7.565], [4.053, 9.699, 10.508], [9.733, 2.236, 14.457], [5.513, 8.206, 5.44], [6.776, 4.409, 14.424], [8.765, 9.824, 6.373], [5.03, 0.634, 8.382], [2.208, 0.648, 5.616], [1.301, 6.949, 10.766], [8.062, 9.895, 10.45], [5.75, 7.132, 9.138], [5.565, 5.686, 9.957], [8.662, 1.73, 9.846], [8.962, 6.721, 6.564], [4.76, 7.085, 12.664], [8.94, 5.704, 7.844], [10.147, 10.12, 5.528], [3.46, 8.064, 12.882], [7.987, 1.631, 8.359], [7.657, 6.452, 5.593], [0.04, 3.918, 9.001], [5.44, 9.821, 7.49], [5.764, 9.775, 5.884], [8.961, 4.293, 8.64], [3.824, 9.494, 12.081], [7.055, 8.724, 10.758], [0.163, 0.044, 10.037], [3.611, 1.467, 5.965], [2.461, 5.691, 5.452], [6.377, 7.109, 12.971], [8.666, 0.412, 7.562], [9.247, 0.49, 10.693], [1.766, 6.825, 7.699], [1.125, 9.535, 9.233], [6.324, 6.992, 7.637], [8.01, 4.49, 10.0], [6.191, 3.25, 13.426], [6.371, 1.542, 8.432], [6.106, 6.777, 6.032], [9.404, 0.763, 12.258], [8.414, 3.063, 7.71], [5.112, 5.533, 5.629], [0.68, 8.062, 9.808], [1.471, 6.856, 6.09], [7.296, 7.476, 9.8], [0.143, 5.834, 11.0], [4.819, 0.511, 5.288], [4.391, 5.649, 15.596], [8.879, 8.308, 6.969], [6.085, 3.766, 11.837], [3.632, 4.993, 7.675], [3.628, 3.132, 5.642], [2.182, 7.44, 12.014], [0.738, 5.762, 15.159], [8.754, 1.222, 13.704], [7.18, 6.006, 12.081], [1.202, 9.896, 6.035], [1.726, 8.403, 5.555], [6.703, 4.952, 10.9], [1.096, 9.805, 7.639], [4.09, 7.516, 8.718], [7.354, 10.024, 5.556], [7.353, 2.062, 13.307], [4.906, 2.56, 14.114], [0.84, 4.438, 10.329], [10.402, 6.494, 5.822], [4.154, 9.332, 24.278], [9.411, 9.327, 24.29], [5.301, 0.579, 24.712], [3.214, 9.322, 20.54], [1.796, 5.848, 19.02], [0.375, 2.327, 22.893], [6.028, 0.582, 17.028], [5.626, 5.831, 22.893], [5.297, 4.081, 24.707], [4.532, 9.206, 18.845], [4.15, 5.828, 24.277], [8.157, 2.327, 22.707], [5.75, 0.547, 19.012], [1.492, 0.579, 23.175], [7.019, 4.052, 21.043], [0.485, 7.621, 19.383], [4.298, 7.572, 20.78], [8.422, 5.809, 20.604], [0.378, 9.328, 22.895], [8.152, 5.83, 22.706], [1.788, 0.574, 21.053], [1.775, 4.07, 20.983], [4.299, 4.076, 20.791], [1.487, 7.577, 23.171], [5.776, 4.111, 19.352], [3.21, 2.331, 20.524], [7.062, 5.824, 19.175], [2.861, 0.583, 24.65], [0.489, 0.565, 19.522], [0.054, 7.573, 24.705], [3.157, 5.824, 20.555], [5.297, 7.579, 24.708], [1.782, 9.355, 19.063], [7.015, 0.55, 20.951], [8.115, 0.579, 24.668], [5.789, 7.534, 19.338], [4.152, 2.328, 24.28], [4.283, 0.58, 20.569], [2.9, 5.825, 22.688], [9.769, 9.438, 18.992], [1.488, 4.077, 23.173], [2.906, 9.34, 22.69], [4.507, 2.45, 18.82], [5.632, 9.332, 22.898], [8.365, 2.279, 20.625], [6.103, 4.254, 17.183], [2.857, 4.08, 24.646], [9.409, 2.324, 24.29], [0.372, 5.826, 22.89], [7.009, 7.618, 21.034], [8.112, 7.579, 24.663], [6.742, 4.079, 23.189], [0.054, 4.076, 24.707], [9.759, 2.195, 19.002], [2.904, 2.326, 22.689], [9.527, 4.049, 20.755], [2.858, 7.581, 24.64], [9.568, 0.567, 20.946], [8.354, 9.362, 20.606], [1.768, 7.58, 21.0], [9.406, 5.825, 24.289], [9.517, 7.582, 20.761], [8.111, 4.078, 24.663], [8.161, 9.336, 22.707], [0.499, 4.005, 19.359], [0.058, 0.576, 24.71], [4.521, 5.832, 18.959], [6.746, 0.58, 23.192], [6.064, 7.274, 17.108], [5.631, 2.329, 22.899], [6.742, 7.58, 23.19], [1.777, 2.266, 19.051], [6.181, 5.721, 15.966], [6.731, 7.137, 14.516], [9.811, 4.557, 13.358], [8.312, 8.777, 16.625], [7.03, 2.341, 19.097], [1.212, 3.482, 11.466], [8.192, 2.581, 16.734], [3.368, 3.335, 16.414], [10.31, 5.765, 16.74], [0.406, 4.037, 17.258], [3.243, 8.511, 14.365], [8.522, 5.716, 16.215], [6.917, 8.552, 12.358], [7.072, 9.282, 19.013], [9.796, 5.807, 18.91], [5.51, 0.037, 14.513], [3.15, 7.731, 16.797], [8.212, 0.029, 14.642], [0.356, 7.542, 17.252]]}, "structure_after_r2SCAN": {"cell_angstrom": [10.5, 10.5, 30.0], "elements": "O O O Si O Si O Si O O O Si Si O Si O Si O O Si O O O Si Si O O O Si Si O Si O Si O Si O Si O Si O O Si O Si O O O O Si O O O O O O O O O O Si O Si O Si O O O O O Si O Hf Hf O Hf O O O O O O Hf O Hf Hf O Hf O Hf O O O O O Hf Hf Hf O O Hf O Hf O O O O Hf Hf O O O Hf O O O Hf O O Hf O O O Hf O O O O O O Hf O Hf O O O Hf O O Hf O O Hf O Ta O Ra Ra O O Ra Ra Ta O O O O O O Ra Ra O O", "tags": "1110100110100011111010010000001110010101011001001011010100111100100011102221121221221211112211121112121211212121221211222122212121112122121212211111111111111111111", "positions_angstrom": [[2.256, 5.734, 9.899], [4.668, 0.532, 9.949], [2.698, 9.555, 9.684], [3.048, 6.274, 8.52], [5.465, 8.698, 10.166], [3.704, 4.766, 6.055], [3.866, 1.414, 7.565], [4.079, 9.642, 10.486], [9.585, 2.204, 14.269], [5.513, 8.206, 5.44], [6.881, 4.099, 14.245], [8.765, 9.824, 6.373], [5.03, 0.634, 8.382], [2.208, 0.648, 5.616], [1.315, 6.898, 10.77], [8.08, 9.796, 10.371], [5.755, 7.095, 9.148], [5.535, 5.626, 9.902], [8.649, 1.673, 9.848], [8.962, 6.721, 6.564], [4.762, 6.996, 12.593], [8.94, 5.704, 7.844], [10.147, 10.12, 5.528], [3.482, 7.99, 12.863], [7.987, 1.631, 8.359], [7.657, 6.452, 5.593], [0.04, 3.918, 9.001], [5.44, 9.821, 7.49], [5.764, 9.775, 5.884], [8.961, 4.293, 8.64], [3.852, 9.409, 12.044], [7.088, 8.634, 10.752], [0.164, 0.014, 9.977], [3.611, 1.467, 5.965], [2.461, 5.691, 5.452], [6.365, 6.985, 12.95], [8.666, 0.412, 7.562], [9.247, 0.406, 10.655], [1.766, 6.825, 7.699], [1.15, 9.504, 9.231], [6.324, 6.992, 7.637], [7.986, 4.445, 9.963], [6.172, 2.998, 13.266], [6.371, 1.542, 8.432], [6.106, 6.777, 6.032], [9.444, 0.546, 12.217], [8.414, 3.063, 7.71], [5.112, 5.533, 5.629], [0.717, 8.028, 9.809], [1.471, 6.856, 6.09], [7.309, 7.381, 9.797], [0.155, 5.787, 10.999], [4.819, 0.511, 5.288], [4.507, 5.288, 15.428], [8.879, 8.308, 6.969], [6.033, 3.628, 11.704], [3.632, 4.993, 7.675], [3.628, 3.132, 5.642], [2.182, 7.387, 12.014], [0.897, 5.306, 15.189], [8.691, 1.082, 13.586], [7.144, 5.889, 12.027], [1.202, 9.896, 6.035], [1.726, 8.403, 5.555], [6.652, 4.855, 10.852], [1.096, 9.805, 7.639], [4.09, 7.516, 8.718], [7.354, 10.024, 5.556], [7.262, 1.758, 13.021], [4.879, 2.353, 13.946], [0.84, 4.387, 10.345], [10.402, 6.494, 5.822], [4.254, 8.812, 24.179], [9.511, 8.808, 24.192], [5.401, 0.059, 24.613], [3.297, 8.811, 20.432], [1.855, 5.358, 18.891], [0.475, 1.807, 22.795], [6.208, 0.066, 16.991], [5.727, 5.311, 22.794], [5.397, 3.562, 24.609], [4.594, 8.704, 18.761], [4.25, 5.309, 24.179], [8.257, 1.808, 22.608], [5.84, 0.048, 18.942], [1.592, 0.059, 23.077], [7.096, 3.537, 20.948], [0.541, 7.135, 19.295], [4.377, 7.051, 20.681], [8.491, 5.296, 20.511], [0.478, 8.809, 22.796], [8.252, 5.311, 22.608], [1.882, 0.058, 20.961], [1.859, 3.568, 20.876], [4.381, 3.568, 20.686], [1.587, 7.058, 23.073], [5.833, 3.597, 19.233], [3.292, 1.818, 20.408], [7.12, 5.295, 19.098], [2.961, 0.064, 24.552], [0.556, 0.057, 19.46], [0.154, 7.054, 24.607], [3.225, 5.316, 20.433], [5.397, 7.06, 24.61], [1.854, 8.844, 18.97], [7.1, 0.043, 20.853], [8.215, 0.06, 24.57], [5.862, 7.021, 19.231], [4.252, 1.809, 24.181], [4.367, 0.072, 20.488], [3.0, 5.306, 22.59], [9.829, 8.947, 18.921], [1.588, 3.557, 23.074], [3.006, 8.82, 22.592], [4.564, 1.934, 18.718], [5.732, 8.812, 22.8], [8.435, 1.776, 20.524], [6.135, 3.805, 17.037], [2.958, 3.561, 24.548], [9.509, 1.805, 24.191], [0.472, 5.306, 22.791], [7.094, 7.092, 20.939], [8.212, 7.06, 24.565], [6.842, 3.56, 23.09], [0.154, 3.556, 24.609], [9.822, 1.675, 18.921], [3.005, 1.807, 22.591], [9.606, 3.531, 20.672], [2.958, 7.061, 24.542], [9.652, 0.061, 20.886], [8.434, 8.844, 20.51], [1.851, 7.064, 20.902], [9.506, 5.306, 24.19], [9.595, 7.076, 20.683], [8.211, 3.559, 24.564], [8.261, 8.817, 22.609], [0.562, 3.476, 19.269], [0.158, 0.056, 24.612], [4.564, 5.313, 18.838], [6.847, 0.061, 23.094], [6.164, 6.779, 17.075], [5.731, 1.81, 22.801], [6.842, 7.06, 23.091], [1.843, 1.753, 18.958], [6.271, 5.3, 15.871], [6.758, 6.912, 14.476], [9.616, 4.551, 13.357], [8.292, 8.457, 16.532], [7.094, 1.854, 19.01], [1.238, 3.383, 11.418], [8.286, 2.127, 16.652], [3.352, 3.084, 16.323], [10.369, 5.308, 16.709], [0.439, 3.538, 17.192], [3.292, 8.408, 14.352], [8.617, 5.282, 16.053], [6.937, 8.438, 12.343], [7.134, 8.757, 18.951], [9.856, 5.3, 18.844], [5.524, -0.163, 14.474], [3.163, 7.272, 16.717], [8.256, -0.072, 14.612], [0.355, 7.102, 17.192]]}, "run_times": ["melt and quench of 2 cells with the learned potential PET-MAD, 64 runs (163 atoms): 2,093 to 5,482 s each on 4 vCPUs (AMD EPYC, Intel Xeon).", "r²SCAN relaxation, 128 runs (163 atoms): 359 to 2,235 s each on 16 vCPUs (AMD EPYC, Intel Xeon).", "HSE06 single point, 4 runs (163 atoms): 521 to 1,198 s each on 16 vCPUs (AMD EPYC, Intel Xeon)."]}